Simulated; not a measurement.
{"formula": "LaHfTa3O11", "space_group": "C2", "property": "refractive index and optical absorption", "method": {"name": "r²SCAN by independent particles, moved to HSE06's gap, without excitons, local fields, phonons or spin–orbit coupling", "program": "dft", "known_error": "In our tests on 54 crystals with direct gaps over 1.2 eV, it missed the refractive index measured below the gap by 3% on average, while Abbe numbers were about a quarter too high, and absorption near the edge was often only half the measured."}, "notes": ["r²SCAN misplaces the f levels of La, so the transitions from or to them are unreliable.", "The onsets share the error of HSE06's gap. In our tests on 35 oxides of early transition metals to which it gave over 4 eV, HSE06's gap was always wider than the measured one, mostly an edge of absorption, by 1.0 eV on average.", "Coordinates of k are in the reciprocal axes of the conventional cell.", "The remaining notes are on the crystal's structure and ground state.", "In a wide-gap oxide of Ti, V, Nb, Ta, Mo or W, the gap in r²SCAN is typically 0 to 15% below the measured edge of absorption, by our tests.", "With spin–orbit coupling a gap in r²SCAN is usually too narrow, so it needn't be nearer the real one than the gap without."], "caution": "Some of these results are doubtful; see the notes after them.", "structure": {"cell": {"a": 6.284, "b": 10.859, "c": 12.485, "beta": 90.17}, "sites": [["La", "2a", 0, 0, 0], ["La", "2b", 0, 0.3344, 0.5], ["Hf", "4c", 0.1782, 0.8478, 0.2487], ["Ta", "2a", 0, 0.3342, 0], ["Ta", "2b", 0, 0.9966, 0.5], ["Ta", "4c", 0.1387, 0.1697, 0.2516], ["Ta", "4c", 0.18, 0.4897, 0.2495], ["O", "4c", 0.0008, 0.3354, 0.2909], ["O", "4c", 0.0031, 0.0033, 0.7908], ["O", "4c", 0.091, 0.1979, 0.0951], ["O", "4c", 0.0943, 0.1384, 0.4057], ["O", "4c", 0.123, 0.5479, 0.7495], ["O", "4c", 0.137, 0.7933, 0.7511], ["O", "4c", 0.1526, 0.4535, 0.0952], ["O", "4c", 0.1577, 0.8825, 0.4124], ["O", "4c", 0.2515, 0.6635, 0.2509], ["O", "4c", 0.2415, 0.8549, 0.0862], ["O", "4c", 0.2452, 0.4818, 0.4051]], "relaxed_in": "r²SCAN", "starting_structure": "a guess, made by putting other elements into another crystal's structure, and relaxing or resizing it with learned potentials"}, "values": {"refractive_index_at_long_wavelengths": 2.07, "electronic_permittivity": 4.3, "refractive_index_at_589_nm": 2.12, "refractive_index_at_589_nm_by_polarisation": {"along b": 2.11, "along a": 2.12, "along c": 2.13}, "birefringence_at_long_wavelengths": 0.012, "birefringence_at_589_nm": 0.014, "abbe_number": 33, "onset_of_direct_absorption_at_1_per_μm_eV": 5.23, "onset_above_band_gap_eV": 0.23, "onset_of_direct_absorption_at_10_per_μm_eV": 5.5, "direct_absorption_at_589_nm_per_μm": 0, "efficiency_of_an_ideal_solar_cell_0.5_μm_thick_by_direct_absorption_percent": 0.0}, "ground_state": {"method": "r²SCAN", "program": "dft", "energy_above_hull_meV_per_atom": 0, "magnetic_order": "none"}, "notes_on_the_results": {"notes": ["Every transition is moved up by 1.09 eV, which makes the least direct gap 5.11 eV, as in HSE06. The band gap in HSE06 is 5.00 eV, and without phonons nothing is absorbed between the two.", "The transition across r²SCAN's least direct gap, at a point near k = (0.03, 0, −0.35), is weak: its Kane energy 2|p|²/m is 0.11 eV, as a mean over polarisations. The first transition at that point whose mean Kane energy is 1 eV or more lies 0.88 eV higher.", "Some polarisation reaches 1 per μm at 5.14 eV, and at 5.30 eV all of them do, a spread of 0.16 eV. The first polarisation lies at 17° from c and the last along b, 90° apart.", "Up to 12 eV, the mean ε₂, smoothed by 0.1 eV, has peaks of 6.2 at 6.5 eV and 4.6 at 10.8 eV.", "Spin–orbit coupling, which is left out, narrows the least direct gap by 0.09 eV, and may move the onsets by as much.", "The remaining notes are on the crystal's structure and ground state.", "The ground state's band edges weren't searched for again with spin–orbit coupling, so its gap with that may be too wide."]}, "run_times": {"this_property": ["HSE06 single point with band energies (32 atoms, 18 k-points, bands at 7 k-points): 65 s on 16 vCPUs (AMD EPYC).", "r²SCAN single point with independent-particle optics (32 atoms, 42 k-points, 299 bands, k·p interpolation between the k-points): 77 s on 16 vCPUs (AMD EPYC).", "r²SCAN single point with independent-particle optics (32 atoms, 42 k-points, 1 k-point for the optics, 118 empty bands): 37 s on 16 vCPUs (AMD EPYC).", "Together these used 48 vCPU-minutes."]}}